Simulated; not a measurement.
{"formula": "CaYbInS4", "space_group": "Pnma", "property": "relaxed structure and formation energy", "method": {"name": "r²SCAN+rVV10", "program": "our DFT code", "known_error": "On compounds with a large volume per atom in our tests, it missed measured formation enthalpies by 0.06 eV per atom and volumes by 1.7% on average. Its competing phases and elements may have used any of our builds. Put on one zero, their energies agreed within 0.13 meV per atom in nine of ten, but about one magnetic run in fifty ended in another state."}, "notes": ["A learned potential took the relaxation's first steps, and DFT finished it. No distortion of lower symmetry was looked for, except any that an order of spins or orbitals brings, so the crystal may be unstable against one.", "The values with spin–orbit coupling rest on a further run, with no atom moved and the spins started along c. All the others leave it out. In our tests on six compounds, our DFT code and VASP differed by 0.01 eV per atom on average in the coupling's effect on the formation energy.", "The hull is built from a list of measured and predicted phases of these elements, in the same method. Most of those were relaxed by a learned potential and then loosely by DFT, which in a few left the potential's cell as it was.", "A label such as S1 counts that element's sites, in the structure's order.", "The formation energy is relative to fcc Ca, fcc Yb, fcc In and orthorhombic S₈.", "Our list of phases has no other structure of this formula, so none was compared.", "r²SCAN binds trivalent Yb too weakly, by about 0.6 eV for each Yb atom beyond its usual error, and divalent YbCl₂ by 0.4, in our tests against measurement. It also puts Yb's filled 4f levels too high, which narrows the gap of a compound of divalent Yb or closes it.", "Beside the open 4f shell of trivalent Ce, Eu or Yb, the gap in r²SCAN+rVV10 usually opens at the 4f levels, and was 4 to 8 times too narrow in our tests on five oxides.", "r²SCAN+rVV10 can choose the wrong magnetic order, or give one to a crystal that really has none."], "caution": "Some of these results are doubtful; see the notes after them.", "values": {"formation_energy_eV_per_atom": -1.707, "energy_above_hull_meV_per_atom": 46, "cohesive_energy_eV_per_atom": 4.48, "band_gap_eV": 0.24, "gap_is_direct": false, "least_direct_gap_eV": 0.34, "density_g_per_cm3": 4.27, "volume_Å3_per_atom": 25.37, "magnetic_order": "antiferromagnetic", "kind_of_order_is_decided_in_this_method": true, "net_moment_μB_per_formula_unit": 0.0, "formation_energy_with_spin_orbit_eV_per_atom": -1.72, "band_gap_with_spin_orbit_eV": 0.2, "dimensions_of_bonding": 3, "is_polar": false, "nearest_neighbours_Å": {"In–S": 2.42, "Yb–S": 2.71, "Ca–S": 2.8}, "neighbours": {"Ca": "6 S at 2.80 to 2.88 Å [CaS₆ octahedron, angles 80 to 98°]", "Yb": "6 S at 2.71 Å [YbS₆ octahedron, angles 85 to 95°]", "In": "4 S (1 at 2.42, 2 at 2.46 and 1 at 2.51 Å) [InS₄ tetrahedron, angles 97 to 120°]", "S1": "1 In at 2.51 Å, 2 Yb at 2.71 Å and 1 Ca at 2.80 Å", "S2": "1 In at 2.42 Å, 2 Yb at 2.71 Å and 1 Ca at 2.84 Å", "S3": "1 In at 2.46 Å, 1 Yb at 2.71 Å and 2 Ca at 2.81 and 2.88 Å"}, "shortest_distances_of_other_pairs_Å": {"Yb–In": 3.6, "Ca–In": 3.67, "Yb–Yb": 3.98}, "lowest_mixture_of_other_formulas": [{"formula": "Ca2Yb3S6", "space_group": "C2/m", "share_of_atoms": 0.524, "formation_energy_eV_per_atom": -2.369, "structure_is_by_analogy": true}, {"formula": "In2S3", "space_group": "I4_1/amd", "share_of_atoms": 0.357, "formation_energy_eV_per_atom": -0.772, "structure_is_from": "the Materials Project"}, {"formula": "CaS", "space_group": "Fm-3m", "share_of_atoms": 0.095, "formation_energy_eV_per_atom": -2.485, "structure_is_from": "the Materials Project"}, {"formula": "S", "share_of_atoms": 0.024}], "energy_above_that_mixture_meV_per_atom": 46}, "structure": {"cell": {"a": 13.575, "b": 7.969, "c": 6.566}, "sites": [["Ca", "4c", 0.2307, 0.25, 0.4922], ["Yb", "4a", 0, 0, 0], ["In", "4c", 0.4076, 0.25, 0.9154], ["S", "4c", 0.0714, 0.25, 0.7621], ["S", "4c", 0.414, 0.25, 0.2834], ["S", "8d", 0.1641, 0.5083, 0.2344]], "relaxed_in": "r²SCAN+rVV10", "before_relaxation": {"source": "a calculated one from the Materials Project", "space_group": "Pnma", "cell": {"a": 13.839, "b": 8.047, "c": 6.738}, "sites": [["Ca", "4c", 0.2316, 0.25, 0.4929], ["Yb", "4a", 0, 0, 0], ["In", "4c", 0.4099, 0.25, 0.916], ["S", "4c", 0.072, 0.25, 0.7506], ["S", "4c", 0.41, 0.25, 0.2783], ["S", "8d", 0.167, 0.5121, 0.24]]}}, "notes_on_the_results": {"notes": ["Through its 6 S, Ca shares edges with 2 Yb and 1 In, and corners with 4 Ca (Ca–S–Ca 131°), 4 Yb and 4 In. Through its 6 S, Yb shares edges with 2 Ca, 2 Yb and 2 In, and corners with 4 Ca and 2 In. Through its 4 S, In shares edges with 1 Ca and 2 Yb, and corners with 4 Ca and 2 Yb.", "The relaxed crystal is itself among the listed phases, one from the Materials Project, and the Materials Project or the COD lists a sample in its space group.", "The band gap is indirect, from Γ to a point near k = (0, 0.4, 0.33). The least direct gap lies at a point near k = (0, 0.2, 0). Here k is in the reciprocal axes of the conventional cell.", "Spin–orbit coupling changes the gap by at most a third, and on average narrows the direct gaps by under a third of the least one, so the bands are taken not to be inverted by it. Its band edges weren't searched for again with spin–orbit coupling, so its gap with that may be too wide."]}, "run_times": {"relaxation_and_ground_state": ["The learned potential PET-MAD, first guess at the structure, which DFT may not use (28 atoms): 10 s on 4 vCPUs (Intel Xeon).", "Our DFT code, r²SCAN+rVV10 single point, 17 runs (spin-polarised): from 16 s (28 atoms, 16 k-points, light settings) to 51 s (56 atoms, 8 k-points, light settings) on 16 vCPUs (AMD EPYC), summing to 8.8 min.", "Our DFT code, r²SCAN+rVV10 single point (28 atoms, 16 k-points, light settings): 21 s on 4 vCPUs (AMD EPYC).", "Our DFT code, r²SCAN+rVV10 relaxation (28 atoms, 48 k-points, spin-polarised, 6 steps): 80 s on 16 vCPUs (AMD EPYC).", "Our DFT code, r²SCAN+rVV10 single point with band energies, 3 runs (28 atoms, spin-polarised): from 37 s (16 k-points, bands at 18 k-points) to 1.8 min (60 k-points, bands at 94 k-points) on 16 vCPUs (AMD EPYC), summing to 3.7 min.", "Our DFT code, r²SCAN+rVV10+SOC single point with band energies (28 atoms, 16 k-points, bands at 18 k-points): 85 s on 16 vCPUs (AMD EPYC).", "Together these used 4.1 vCPU-hours."]}}